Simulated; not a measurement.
{"formula": "SiC", "space_group": "P6_3mc", "property": "point defect", "of": {"defect": "Rh on C's site", "site": ["C", "2a", 0, 0, 0.1874]}, "method": {"name": "DD-RSH-CAM supercell at one k-point, with the atoms relaxed from where r²SCAN left them after a search in PBEsol, and corrected for its size, with r²SCAN's changes of energy in a larger supercell of 184 atoms", "program": "VASP 6.6.1, with our DFT code for the band gap and the permittivities, and pydefect 0.10.1 for the correction", "known_error": "Only four levels of V to Ni in semiconductors were checked, which were 0.5 eV from measured ones on average and up to 1.2; those tests had no larger supercell, no relaxation in the hybrid and no 4d or 5d guest. This method failed a later check on impurities of many sorts, though it would have passed without the cases in Ge. It missed 6 of 24 measured levels, and we allowed at most a fifth. With each missed one put at a band edge, it was off by 19% of the gap on average, and a guess of mid-gap by 28%. That leaves out 82 more, which it hadn't settled or hadn't been run for. Of the 17 in hosts other than Ge it missed 3, and was off by 14%, against that guess's 25%."}, "notes": ["Where Rh has a partly filled d or f shell, its levels are less sure, since its starting structures and spins come from semilocal functionals, and a hybrid too can misplace such a shell.", "Only the nearest neighbours are listed, so longer bonds may be left out. An element's sites are numbered in the order in which the structure lists them.", "The remaining notes are on the crystal's structure and ground state.", "A crystal with this formula and space group has been made, but this one began from another, predicted structure, and needn't have the same arrangement of atoms.", "The gap in r²SCAN is typically 20 to 30% too narrow, by our tests."], "caution": "Some of these results are doubtful; see the notes after them.", "structure": {"cell": {"a": 3.078, "c": 10.076}, "sites": [["Si", "2a", 0, 0, 0], ["Si", "2b", "1/3", "2/3", 0.2501], ["C", "2a", 0, 0, 0.1874], ["C", "2b", "1/3", "2/3", 0.4381]], "relaxed_in": "r²SCAN", "starting_structure": "a calculated one from the Alexandria database"}, "values": {"host_band_gap_eV": 3.36, "stable_charges": [1, 0, -1], "transition_levels": [{"charges": "+1/0", "above_valence_band_eV": 2.61, "below_conduction_band_eV": 0.75}, {"charges": "0/-1", "above_valence_band_eV": 2.79, "below_conduction_band_eV": 0.56}], "capture_of_a_carrier": {"charge_before": 0, "captures": "hole", "zero_phonon_line_eV": 2.61, "relaxation_energy_eV": 0.9, "mean_phonon_energy_meV": 51, "huang_rhys_factor": null, "classical_barrier_to_nonradiative_capture_eV": 0.82, "emission_peak_if_radiative_eV": 1.71, "emission_width_at_300_K_eV": 0.58}}, "ground_state": {"method": "r²SCAN", "program": "our DFT code", "energy_above_hull_meV_per_atom": 0, "magnetic_order": "none"}, "notes_on_the_results": {"notes": ["Charges from +1 to −3 were calculated, in a supercell of 96 atoms whose images lie 10.1 Å apart. There, at one mean-value k-point, away from Γ, VASP relaxed 41 defect structures with PBEsol, and then, with r²SCAN, the best at each charge that the defect held. A relaxation stops, often at its first step in the second functional, once it is predicted to gain under 4 meV more in the first or 8 meV in the second, and that gain is counted. One that runs out of steps may have up to 50 meV left. The size correction (after Kumagai and Oba) uses a static permittivity of 9.8 to 10.4 by axis. Each of two sites of C had its own search through the charges. The numbers here are for the site C1, on which the defect costs least in r²SCAN, to within 0.05 eV, at a charge of 0.", "VASP then relaxed the perfect cell and three of the defect's structures in DD-RSH-CAM, on the same lattice. The perfect cell's atoms hardly moved. The valence-band top is the perfect cell's highest level, moved by r²SCAN's step from its k-point to the true top, and the gap of 3.4 eV is DD-RSH-CAM's by our DFT code. DD-RSH-CAM's share of exact exchange falls from 100% at short range to 15% at long range, which is the inverse of the crystal's electronic permittivity, and is half way between at 0.3 Å.", "With r²SCAN, VASP also relaxed the states that are stable or nearly so in a larger supercell, of 184 atoms whose images lie 13.0 Å apart, and corrected them likewise. That changed their energies by −0.05 eV at +1, +0.02 eV at 0 and +0.06 eV at −1. DD-RSH-CAM wasn't run in that cell, and its energies at those charges are given the same changes.", "As the Fermi level rises through the gap, the defect's charge goes from +1 to 0, then −1. (+1/0) lies 2.61 eV above the valence-band top and 0.75 eV below the conduction-band bottom. (0/−1) lies 2.79 eV above the valence-band top and 0.56 eV below the conduction-band bottom.", "Counting from the valence-band top, the study from r²SCAN's energies, in HSE06's gap of 3.1 eV, has (+1/0) at 2.53 eV; (0/−1) at 2.73 eV. That puts (+1/0) 0.61 eV and (0/−1) 0.41 eV below HSE06's conduction-band bottom.", "At a charge of −1, it has 4 Si at 2.21 to 2.25 Å, where C had 4 Si at 1.89 Å, and lies 0.6 Å off the site, and one Si atom has moved 0.9 Å away from the defect's site. At a charge of 0, with one unpaired electron and 46% of the atoms' spin on one Si, it has 4 Si at 2.20 Å, where C had 4 Si at 1.89 Å, and lies 0.5 Å off the site, and one Si atom has moved 0.8 Å away from the defect's site. At a charge of +1, it has 4 Si at 2.20 to 2.26 Å, where C had 4 Si at 1.89 Å, and lies 0.5 Å off the site, and one Si atom has moved 0.9 Å away from the defect's site.", "The defect's own relaxation in DD-RSH-CAM gained 0.01 eV at +1, 0.01 eV at 0 and 0.01 eV at −1.", "At a charge of 0 the defect can capture a hole from the valence-band top, which frees 2.61 eV. The atoms then move, by 9.3 amu^½ Å in mass-weighted distance, and give 0.90 eV to phonons, so the emission peaks at 1.71 eV. Of that relaxation, 0.08 eV is the correction for the cell's size, mostly for the ions' polarisation beyond it. The motion and its forces are only those within the cell. By the forces that set off that motion, the phonons' mean energy is 51 meV, and so the Huang–Rhys factor is 18. That makes the band 0.50 eV wide at half its height in the cold, and 0.58 eV at 300 K. The two states' parabolas cross 0.82 eV up, which is the classical barrier to capture without light. Any error in DD-RSH-CAM's gap passes into these energies. Stiff modes rule the phonons' mean energy, and far softer ones the atoms' motion, so that Huang–Rhys factor can't be trusted. This isn't the light of a transition within Rh's own d or f shells, which wasn't calculated. This hybrid's light wasn't checked against measurement.", "The levels on the other site are only for information, and are from r²SCAN's energies in the first supercell, counted from HSE06's valence-band top. On C2 it costs 0.31 eV more in mid-gap, and has (+1/0) at 2.27 eV; (0/−1) unsettled at 2.78 eV.", "The charge 0 is stable by only 0.09 eV, which is within this method's error, so it may not be stable at all.", "The functionals r²SCAN, HSE06 and DD-RSH-CAM agree that this defect can turn positive (a donor level) or negative (an acceptor level), and that it is stable at a charge of +1, 0 and −1. A level counts here however deep it is, and needn't dope the crystal. Of the levels that can be compared, (0/−1) differs most: r²SCAN, HSE06 and DD-RSH-CAM put it 87%, 83% and 83% of the way up their gaps, and differ by 4% of the gap. These results aren't independent: each hybrid starts from r²SCAN's structures and spins and tries no other charge, and r²SCAN takes HSE06's band edges.", "Across a series of dopants on C's site in this crystal, r²SCAN, HSE06 and DD-RSH-CAM mostly agree on the trend of the levels that all three give as values. Among 26 dopants, 612 pairs of those levels have the same charges and lie at least 5% of the gap apart in some functional, and all three put 551 of these pairs in the same order. That leaves out any level that one of them doesn't settle, on which they may agree less. On whether a dopant can turn positive, negative, both or neither anywhere in the gap, they agree for 20 of the 24 whose stable charges all three give."]}, "run_times": {"this_property": ["Our DFT code, r²SCAN DFPT permittivity and Born charges with their ground state (8 atoms, 192 k-points, further k-points of its own for the field's response): 10 s on 4 vCPUs (AMD EPYC).", "Our DFT code, RPA@r²SCAN dielectric matrix at one q-point with its ground state (8 atoms, 9 k-points, 742 empty bands, 150 eV screening cutoff): 9 s on 4 vCPUs (AMD EPYC).", "Our DFT code, DD-RSH-CAM single point (8 atoms, 192 k-points): 10 s on 16 vCPUs (AMD EPYC).", "Our DFT code, DD-RSH-CAM's screened stand-in single point with band energies (8 atoms, 192 k-points, bands at 2 k-points): 21 s on 16 vCPUs (AMD EPYC).", "Our DFT code, r²SCAN single point (8 atoms, 192 k-points): 10 s on 4 vCPUs (Intel Xeon).", "Our DFT code, HSE06 single point with band energies (8 atoms, 192 k-points, bands at 2 k-points): 10 s on 16 vCPUs (Intel Xeon).", "Our DFT code, r²SCAN single point with band energies (8 atoms, 300 k-points, bands at 4 k-points): 7 s on 4 vCPUs (Intel Xeon).", "Our DFT code, r²SCAN DFPT Γ-point phonons, permittivity and Born charges with their ground state (8 atoms, 192 k-points, further k-points of its own for the field's response): 13 s on 16 vCPUs (Intel Xeon).", "pydefect, finite-size charge corrections, 52 runs: 1 to 6 s each on 4 vCPUs (AMD EPYC), summing to 1.8 min.", "Its runs, timed or not, include those on the perfect crystal, and the semilocal search for the defect's structures."]}}